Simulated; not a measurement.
{"formula": "ErPt2Si2", "space_group": "I4/mmm", "property": "surface energy and work function", "of": {"face": "(1 0 1)", "termination": "half a plane of Er, with Pt at 0.96 Å beneath it as cut"}, "method": {"name": "r²SCAN on a slab", "program": "our DFT code", "known_error": "In our r²SCAN tests, work functions were 0.2 eV too low on average and up to 0.7 (37 faces of 16 crystals), and five elements' mean surface energies within 21% of measurement; compounds' are untested."}, "notes": ["The surface stress is rough: in our test on one face of a metal, it went from 0.8 to 1.9 N/m with the mesh and the thickness.", "The cut leaves half of one plane on each side, and a face that ends in a whole plane can have very different values.", "The cut breaks 18.1 Er–Pt (3.21 Å), 18.1 Er–Si (3.15 Å), 9.1 Pt–Pt (2.94 Å) and 9.1 Pt–Si (2.45 Å) bonds per nm², for the two new faces together.", "The slab is bare and stoichiometric. A learned potential (PET-OMat) chose its cut and starting positions, from which r²SCAN relaxed it. A reconstruction may have been missed, and no other thickness was tried.", "The values leave out spin–orbit coupling.", "The remaining notes are on the crystal's structure and ground state.", "Er is calculated as trivalent, with its 4f electrons held in the core, so their moment and levels are left out. Its PAW file is pslibrary's, regenerated with an added f projector that was set by agreement with VASP.", "The ground state's values with spin–orbit coupling are our DFT code's without it, plus the changes that VASP finds in r²SCAN, since our DFT code can't add it with our PAW files that hold 4f electrons in the core."], "caution": "The crystal's structure or ground state is in some doubt; see the notes after the results.", "structure": {"cell": {"a": 4.152, "c": 9.785}, "sites": [["Er", "2a", 0, 0, 0], ["Pt", "4d", 0, 0.5, 0.25], ["Si", "4e", 0, 0, 0.3823]], "relaxed_in": "r²SCAN", "starting_structure": "a calculated one from the Materials Project", "slab": {"atoms": 40, "thickness_A": 15.3, "surface_cell": {"a": 4.15, "b": 10.63, "gamma": 90.0}}}, "values": {"surface_energy_J_per_m2": 1.39, "work_function_eV": 3.57, "tensile_surface_stress_averaged_over_directions_N_per_m": 1.2, "outer_atoms_move_out_from_slab_middle_A": {"Er": -0.37}}, "ground_state": {"method": "r²SCAN", "program": "our DFT code", "energy_above_hull_meV_per_atom": 67, "magnetic_order_without_4f_moments": "none"}, "notes_on_the_results": {"notes": ["Another cut of this face gives 1.44 J/m², as the mean of its two sides.", "The remaining notes are on the crystal's structure and ground state.", "The crystal lies 67 meV per atom above another structure of this formula, one from the Materials Project in space group P4/nmm."]}, "run_times": {"this_property": ["The learned potential PET-OMat, first guess at the structure, which DFT may not use (5 atoms): 14 s on 4 vCPUs (Intel Xeon).", "The learned potential PET-OMat, screening and relaxations of candidate slabs, 3 runs (at most 112 atoms): from 30 s (1 face) to 2.5 min (12 faces) on 16 vCPUs, summing to 3.8 min.", "Our DFT code, r²SCAN relaxation in a fixed cell (30 atoms, 45 k-points, cell with vacuum, 5 steps): 5 s on one H100 GPU.", "Our DFT code, r²SCAN relaxation in a fixed cell, 4 runs (cell with vacuum): from 25 s (15 atoms, 81 k-points, 4 steps) to 2.4 min (30 atoms, 45 k-points, 9 steps) on 16 vCPUs (Intel Xeon), summing to 5.2 min.", "Our DFT code, r²SCAN single point, 6 runs: from 24 s (5 atoms, 14×14×14 k-mesh) to 3.4 min (30 atoms, 98 k-points, cell with vacuum) on 4 vCPUs, summing to 8.8 min.", "Our DFT code, r²SCAN single point, 4 runs: from 25 s (10 atoms, 1,372 k-points) to 2.5 min (20 atoms, 196 k-points, cell with vacuum) on 16 vCPUs, summing to 4.5 min.", "Together these used 4.2 vCPU-hours and 5 s of an H100.", "These runs were for 5 cuts of its faces together."]}}